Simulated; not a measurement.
{"formula": "MgPd3", "space_group": "I4/mmm", "property": "surface energy and work function", "of": {"face": "(1 1 4)", "termination": "MgPd3, with MgPd3 at 2.27 Å beneath it as cut"}, "method": {"name": "r²SCAN on a slab", "program": "dft", "known_error": "In our r²SCAN tests, work functions were 0.2 eV too low on average and up to 0.7 (37 faces of 16 crystals), and five elements' mean surface energies within 21% of measurement; compounds' are untested."}, "notes": ["The surface stress is rough: in our test on one face of a metal, it went from 0.8 to 1.9 N/m with the mesh and the thickness.", "The cut breaks 22.4 Mg–Pd (2.76 to 2.80 Å) and 22.4 Pd–Pd (2.78 to 2.79 Å) bonds per nm², for the two new faces together.", "The slab is bare and stoichiometric. A learned potential (PET-OMat) chose its cut and starting positions, from which r²SCAN relaxed it. A reconstruction may have been missed, and no other thickness was tried."], "structure": {"cell": {"a": 3.93, "c": 15.742}, "sites": [["Mg", "4e", 0, 0, 0.1234], ["Pd", "4c", 0, 0.5, 0], ["Pd", "4d", 0, 0.5, 0.25], ["Pd", "4e", 0, 0, 0.3746]], "relaxed_in": "r²SCAN", "starting_structure": "a calculated one from the Materials Project", "slab": {"atoms": 40, "thickness_A": 11.3, "surface_cell": {"a": 5.56, "b": 10.03, "gamma": 73.9}}}, "values": {"surface_energy_J_per_m2": 1.38, "work_function_eV": 4.59, "tensile_surface_stress_averaged_over_directions_N_per_m": 1.6, "outer_atoms_move_out_from_slab_middle_A": {"Mg": -0.02, "Pd": -0.03}}, "ground_state": {"method": "r²SCAN", "program": "dft", "energy_above_hull_meV_per_atom": 0, "magnetic_order": "none"}, "run_times": {"this_property": ["The learned potential PET-OMat, first guess at the structure, which DFT may not use (8 atoms): 10 s on 4 vCPUs (AMD EPYC).", "The learned potential PET-OMat, screening and relaxations of candidate slabs, 3 runs (at most 112 atoms): from 37 s (1 face) to 1.8 min (14 faces) on 16 vCPUs, summing to 3.0 min.", "r²SCAN relaxation in a fixed cell, 5 runs (cell with vacuum): from 15 s (16 atoms, 100 k-points, 5 steps) to 78 s (48 atoms, 25 k-points, 4 steps) on 16 vCPUs (AMD EPYC), summing to 3.7 min.", "r²SCAN single point, 5 runs: from 50 s (8 atoms, 1,740 k-points) to 94 s (24 atoms, 98 k-points, cell with vacuum) on 16 vCPUs (AMD EPYC), summing to 6.3 min.", "r²SCAN single point, 4 runs: from 52 s (16 atoms, 196 k-points, cell with vacuum) to 1.8 min (8 atoms, 1,666 k-points) on 4 vCPUs (AMD EPYC), summing to 4.6 min.", "Together these used 3.8 vCPU-hours.", "These runs were for 5 cuts of its faces together."]}}